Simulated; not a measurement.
{"property": "adsorption energy", "adsorbate": "O2", "adsorbate_name": "oxygen", "adsorbate_formula": "O2", "surface": "dried amorphous SiO₂, with strained, exposed Si and 1.4 free OH per nm²", "series": ["Adsorption of light diatomic gases on dried amorphous SiO₂, with strained, exposed Si and 1.4 free OH per nm², changing the molecule", "Adsorption of oxidants on dried amorphous SiO₂, with strained, exposed Si and 1.4 free OH per nm², changing the oxidant", "Adsorption of O2 on amorphous SiO₂, changing how the surface is ended"], "definition": "The energy of the slab with one adsorbate, less those of the relaxed clean slab and the free adsorbate, so that a negative one means binding. It has no zero-point, thermal or spin–orbit term.", "method": "Plane-wave PAW DFT, with a dipole correction and Gaussian smearing of 0.01 eV, extrapolated to none. r²SCAN+rVV10 relaxed the slabs at a cutoff of 570 eV with the Γ point. rev-vdW-DF2, RPBE-D3, HSE06-D3 and ωB97M-V are self-consistent single points on those structures, at 510 eV (570 for ωB97M-V). D3 is the dftd3 library's, with zero damping for RPBE and Becke–Johnson damping for HSE06. The free adsorbate is in a box, at Γ. The DFT code's cutoffs are the middle of a smooth edge, and its single points have its search for lower electronic states. Its runs with the adsorbate are spin-polarised, with a free moment.", "slab": "The slab was cut from a glass that the learned potential PET-MAD-S 1.6 quenched from the melt, and that r²SCAN+rVV10 relaxed to zero stress. Its lower part is held, and the cut bonds there are capped with H or OH. That potential chose which silanols to condense, and annealed the top, and r²SCAN+rVV10 then chose among several forms. Its cell has 58 O, 29 Si and 8 H, and one adsorbate on one side, which is 0.69 per nm².", "search": "The learned potential PET-MAD with D3 proposed poses from 80 starts and 24 further moves. DFT took a few steps in 21 trials, starting with 0 or 2 unpaired electrons, and went on to relax 6. The search was for the whole molecule, and didn't look for its reactions, whose products may lie much lower. Starts were put in contact, so a barrier may lie between the gas and a structure here.", "known_errors": "Against 14 measured energies of small molecules on hydroxylated silica, r²SCAN+rVV10 failed our check. It missed them by 0.51 eV on average (95% of their mean), mostly binding too strongly, and changes between like cases by 0.30 eV (326%). The other methods' errors in the energies were 83% in rev-vdW-DF2, 78% in RPBE-D3, 101% in HSE06-D3 and 93% in ωB97M-V. All but one of those cases set a powder against the best site of a small patch of glass, which has deep hollows and strained Si. They leave out additions across a Si–O bond, by a rule made after the first results. On quartz, the one crystal, r²SCAN+rVV10's error was 5%. None of those adsorbates was a radical or a reactive fragment. In 76 adsorptions of molecules on silicon and, less often, its oxide and nitride, mostly weak ones, the mean differences from our values corrected to CCSD(T) were 8% (0.05 eV) for r²SCAN+rVV10, 10% for rev-vdW-DF2, 12% for ωB97M-V, 15% for RPBE-D3 and 17% for HSE06-D3. In 70 random cases, two searches that were at least as thorough as this one differed by over 0.05 eV in five (by up to 1.2 eV, or about 50%), and in a sixth only one of them found a minimum with the molecule whole. So a lower structure is missed in a few per cent or more. In 25 cases, 1.3 to 2 times the area moved the energy by 0.02 eV on average (1%), and 0.19 at most. In 27 cases on nine crystalline faces, a slab half as thick again moved it by 0.01 eV on average (1%) and 0.08 at most, but on rutile TiO₂(110) the thickness moved it by up to 0.3 eV (12%). ", "notes": ["This is one patch of 1.5 nm² of one glass, whose sites differ from each other and from other patches'. It has strained small rings, and hollows about 5 Å deep. Its two silanols are a vicinal pair, with no hydrogen bond. One top Si is strongly flattened, and may be unusually reactive.", "The energies here count from a higher, metastable form."], "adsorption_energy_eV": {"r²SCAN+rVV10": -0.22, "rev-vdW-DF2": -0.16, "RPBE-D3": -0.12, "HSE06-D3": -0.15, "ωB97M-V": -0.21}, "agreement": "The 5 functionals agree on the sign. They span 0.10 eV, or 45% of r²SCAN+rVV10's value.", "in_r²SCAN+rVV10": {"geometry": {"about": "A bond here is a distance within 0.4 Å of the sum of two covalent radii, or 0.3 Å with H.", "binding": "No atom of it is within bonding distance of the surface, and it has no ordinary hydrogen bond.", "pair_that_comes_nearest_to_a_bond_ang": {"adsorbate O to surface O": 2.91}, "height_of_its_lowest_O_over_the_outermost_O_ang": -2.88, "its_most_changed_bonds_free_and_adsorbed_ang": {"O–O": [[1.205, 1.206]]}, "largest_move_in_the_slab_but_for_H_ang": {"O": 0.05}, "shortest_distance_to_its_periodic_images_ang": 11.63}, "parts_of_the_energy_eV": {"straining_the_slab": 0.0, "straining_the_adsorbate": 0.0, "joining_the_two_in_those_shapes": -0.22}, "rVV10's_term_within_the_whole_eV": -0.16, "bader_charges_e": {"net_on_the_adsorbate's_atoms": -0.01}, "dipole_of_the_free_adsorbate_debye": 0.0, "shift_of_the_vacuum_level_on_adsorption_eV": 0.02, "moments_muB": {"free_adsorbate": 2.0, "clean_slab": 0.0, "slab_with_the_adsorbate": 2.0, "of_which_on_the_adsorbate_by_hirshfeld": 1.97}, "vibrations": {"about": "Harmonic and unscaled. The slab is fixed. Modes against the surface are rough, and those under 100 cm⁻¹ aren't listed.", "free_per_cm": [1627], "adsorbed_per_cm": [1617, 129], "change_of_zero_point_energy_on_adsorption_eV": 0.02}, "other_relaxed_structures": [{"binding": "1 of its O is bonded to 1 Si of the surface; 1 of its O is bonded to 1 O of the surface. It has gone into one of the slab's bonds. Within the slab 1 Si–O bond opened.", "moment_muB": 0.0, "energy_from_the_same_zero_eV": 0.75}], "structure": {"about": "In Å, from the slab's nearest atom, with z along the outward normal.", "cell_ang": [[12.048, 0.0, 0.0], [-0.184, 12.041, 0.0], [0.0, 0.0, 27.0]], "adsorbate": ["O -2.47 1.49 -0.36", "O -2.35 1.96 0.75"], "nearest_atoms_of_the_slab": ["O 0.00 0.00 0.00", "O -2.93 0.74 -3.21", "O -3.17 4.17 -1.53", "O -5.48 1.67 -0.52", "O -0.04 3.67 2.38", "O 0.61 1.21 2.08", "O -0.67 -0.30 -2.55", "O 0.81 2.93 -0.06", "Si 1.00 2.73 1.56", "Si 0.29 -0.31 1.56", "O -0.80 4.91 -0.68", "Si 0.48 -0.44 -1.45", "O -5.16 -1.02 -0.98", "O -0.99 -1.38 1.79", "Si -5.89 0.37 -1.44", "H -0.08 4.60 2.17", "Si -1.92 -0.45 -3.57", "O -5.31 4.35 0.49"]}}, "orbital_levels_from_the_vacuum_eV": {"about": "A thin slab's edges differ from a thick crystal's, and may be those of either face. An empty level within 1.2 eV of the vacuum is left out.", "r²SCAN+rVV10": {"clean_slab_over_the_whole_zone": {"highest_filled": -8.0, "lowest_empty": -2.19}, "free_adsorbate": {"highest_filled": -7.38, "lowest_empty": -3.94}, "with_the_adsorbate_on_the_mesh": {"highest_filled": -7.34, "lowest_empty": -4.0, "shares_of_those_on_the_adsorbate": [0.97, 0.97]}}, "HSE06": {"clean_slab_over_the_whole_zone": {"highest_filled": -8.93, "lowest_empty": -2.01}, "free_adsorbate": {"highest_filled": -8.58, "lowest_empty": -3.29}, "with_the_adsorbate_on_the_mesh": {"highest_filled": -8.47, "lowest_empty": -3.25, "shares_of_those_on_the_adsorbate": [0.97, 0.96]}}}, "runs_below": "They are those on the slab with its adsorbate, and any that ran out of memory. The references' had like inputs, and are left out with their warnings. The first steps were stopped after six on purpose, which the DFT code can call a failure.", "run_times": ["search for poses with the learned potential PET-MAD-S 1.6.0 and D3 (97 atoms): 621 s on 16 vCPUs (Intel Xeon).", "r²SCAN+rVV10 first steps from several poses in the DFT code, 5 runs (97 atoms): 285 to 458 s each on 8 vCPUs (AMD EPYC, Intel Xeon).", "r²SCAN+rVV10 relaxation, 6 runs (97 atoms): 41 to 732 s each on 8 vCPUs (AMD EPYC, Intel Xeon).", "r²SCAN+rVV10 forces at displaced structures, for vibrations, in the DFT code (97 atoms): 690 s on 8 vCPUs (AMD EPYC).", "r²SCAN+rVV10 single point, 3 runs (97 atoms): 89 to 402 s each on 8 vCPUs (AMD EPYC, Intel Xeon).", "rev-vdW-DF2 and RPBE single points (97 atoms): 261 s on 8 vCPUs (AMD EPYC).", "HSE06 single point (97 atoms): 26 s on one H200.", "ωB97M-V single point (97 atoms): 66 s on one H200."]}